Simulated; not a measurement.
{"formula": "BaAgAuSe2", "space_group": "Cmme", "property": "electric field gradients and quadrupole couplings", "method": {"name": "r²SCAN+rVV10", "program": "dft", "known_error": "These runs use's own PAW data, which differ from the ground state's."}, "notes": ["The gradients are for atoms at rest. Vzz is the tensor's principal value of largest size. A coupling is the size of eQVzz/h, for the isotope's tabulated quadrupole moment Q (Stone, IAEA, INDC(NDS)-0833, 2021).", "Spin–orbit coupling is left out, which can move the gradients at and beside Au. In our tests it moved some heavy elements' by next to nothing, and Bi's in Bi₂Se₃ by over half.", "The remaining notes are on the crystal's structure and ground state.", "r²SCAN+rVV10 puts Cu's and Ag's filled d levels too high, so such a compound's gap is typically 0.6 to 1.1 eV too narrow, and can close."], "values": {"sites": {"Ag": {"Vzz_1e21_V_per_m2": -2.03, "asymmetry": 0.79}, "Ba": {"Vzz_1e21_V_per_m2": 1.11, "asymmetry": 0.05, "isotope": "137Ba", "quadrupole_coupling_size_MHz": 6.34, "highest_NQR_line_MHz": 3.17}, "Au": {"Vzz_1e21_V_per_m2": -36.1, "asymmetry": 0.64, "Vzz_axis": "towards a neighbouring Se", "isotope": "197Au", "quadrupole_coupling_size_MHz": 478, "highest_NQR_line_MHz": 255}, "Se": {"Vzz_1e21_V_per_m2": 17.2, "asymmetry": 0.58}}}, "structure": {"cell": {"a": 6.044, "b": 14.517, "c": 5.725}, "sites": [["Ag", "4a", 0.25, 0, 0], ["Ba", "4g", 0, 0.25, 0.2568], ["Au", "4d", 0, 0, 0.5], ["Se", "8m", 0, 0.134, 0.7598]], "relaxed_in": "r²SCAN+rVV10", "starting_structure": "a calculated one from the Alexandria database"}, "ground_state": {"method": "r²SCAN+rVV10", "program": "dft", "energy_above_hull_meV_per_atom": 20, "magnetic_order": "none"}, "notes_on_the_results": {"notes": ["By Löwdin's projections in the DFT code, Au's d orbitals hold 9.71 electrons, and dxy + dx²−y² − (dxz + dyz)/2 − dz² is +0.18, with z along the axis of Vzz. These counts move charge from anions to cations, so they compare only between sites with like neighbours, and to about 0.03 electron. A positive imbalance makes Vzz more positive, but uneven p orbitals, which aren't counted, often outweigh it.", "The gradient at Au is less sure than the known error says. Those of linear gold(I) were 11 to 38% too small, and those of square-planar gold(III) up to 1.9 mm/s off, most of all where the measured one is near zero."]}, "run_times": {"this_property": ["r²SCAN+rVV10 single point with electric field gradients (10 atoms, 160 k-points): 28 s on 4 vCPUs (Intel Xeon).", "r²SCAN+rVV10 single point (10 atoms, 160 k-points): 35 s on 4 vCPUs (AMD EPYC).", "Together these used 4.2 vCPU-minutes."]}}